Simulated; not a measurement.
{"formula": "CrRu3", "space_group": "P6_3/mmc", "property": "magnetic ordering temperature, exchange couplings and magnons", "method": {"name": "r²SCAN linear response, with a classical Monte Carlo", "program": "The DFT code and UppASD 6.0.2"}, "notes": ["The spins are turned slightly, with all the electrons free to relax, and the energy is mapped on E = −Σ J e·e over pairs of unit vectors, so a positive J favours parallel spins.", "The Curie–Weiss temperature is much rougher than an ordering temperature, and can have the wrong sign where couplings compete.", "A coupling's neighbours are the number of such pairs that an atom of its first site has, on average.", "The remaining notes are on the crystal's structure and ground state.", "r²SCAN puts the magnetic metals Cr, Fe and Co too low in energy beside many of their compounds, so one that has been made can seem unstable, most of all where that element is among its competing phases.", "r²SCAN can give a metal moments that are too large, or that the real one lacks, and can choose the wrong order."], "caution": "Some of these results are doubtful; see the notes after them.", "values": {"curie_temperature_K": 1090, "mean_field_temperature_K": 1270, "curie_weiss_temperature_K": 1270, "model_keeps_the_order": true, "magnon_bandwidth_meV": 396, "mean_spins_by_hirshfeld_partitioning_μB": {"Cr": 2.35}, "chief_couplings": [{"pair": "Cr–Cr", "distance_Å": 3.77, "neighbours": 6, "J_meV": 23.3}, {"pair": "Cr–Cr", "distance_Å": 4.26, "neighbours": 2, "J_meV": -14.9}, {"pair": "Cr–Cr", "distance_Å": 5.39, "neighbours": 6, "J_meV": 21.9}, {"pair": "Cr–Cr", "distance_Å": 6.58, "neighbours": 6, "J_meV": 3.1}, {"pair": "Cr–Cr", "distance_Å": 7.11, "neighbours": 6, "J_meV": 6.1}, {"pair": "Cr–Cr", "distance_Å": 8.51, "neighbours": 2, "J_meV": -4.3}, {"pair": "Cr–Cr", "distance_Å": 8.51, "neighbours": 12, "J_meV": 1.7}]}, "structure": {"cell": {"a": 5.392, "c": 4.26}, "sites": [["Cr", "2c", "1/3", "2/3", 0.25], ["Ru", "6h", 0.8322, 0.6644, 0.25]], "relaxed_in": "r²SCAN", "starting_structure": "a calculated one, made by putting other elements into a structure from the Materials Project or the Crystallography Open Database and relaxing it with the learned potential PET-OMat"}, "ground_state": {"method": "r²SCAN", "program": "dft", "energy_above_hull_meV_per_atom": 41, "magnetic_order": "ferrimagnetic"}, "notes_on_the_results": {"notes": ["In this calculation it is a metal. The moment on Ru (0.52 μB) counts as induced, and not as a spin. Induced moments are by Hirshfeld's partitioning. The spins of Cr are given the atoms' own moments, by Hirshfeld's partitioning, since the DFT code's figure for the moment that turns with each is much smaller, or of the other sign. The magnons depend on that choice, and are rough.", "All of one atom's couplings add up to: Cr +329 meV. The model fades them out between 12 and 24 Å, and each sum is of the faded ones, though the chief couplings are given whole.", "In the model this order is stable against every small turn, so no spiral, canting or other order lies lower. But the DFT code, with all the couplings that its k-mesh gives and none faded out, warned that the order is unstable. So it is doubtful that the order holds, though the model keeps it.", "The magnons are from linear spin-wave theory without anisotropy, and the stiffness D of ħω = Dq² is 3090 meV Å², the geometric mean of three principal values that run from 1000 to 5400. That is an exchange stiffness A of 18 pJ/m. The stiffness is for the crystal's own net moment, which is 0.34 times the sum of the model's spins. With the two so far apart, neither stiffness is given as a value. The higher magnons would be broadened by the electrons' spin flips.", "The response is on a k-mesh of 972 points, with a smearing of 0.1 eV.", "A metal's distant couplings converge slowly. In our test on 142 metals of up to 16 atoms, by the force theorem, a k-mesh 1.5 times as fine, with the couplings faded out by 36 Å, changed the mean-field temperature by a median 1%. It changed those stiffnesses and magnon speeds that we would give as values by a median 3%, and one in ten by over 14%, and it reversed the order's stability against small turns in 9 of the metals."]}, "run_times": {"this_property": ["r²SCAN single point (8 atoms, 175 k-points, spin-polarised, light settings): 12 s on 4 vCPUs (Intel Xeon).", "r²SCAN single point with exchange couplings (8 atoms, 972 k-points, spin-polarised): 14 min on 4 vCPUs (Intel Xeon).", "UppASD, classical Heisenberg Monte Carlo temperature scan with the model's ground state and spin waves (2 spins and 1,090 couplings per cell, supercells of some thousands of spins): 4.1 min on 4 vCPUs (AMD EPYC).", "Together these used 75 vCPU-minutes."]}}